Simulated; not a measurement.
{"formula": "Y2Ni4AuGe3", "space_group": "P-4m2", "property": "Bader charges", "method": {"name": "r²SCAN, with Bader's analysis of the density", "program": "our DFT code", "known_error": "In our tests on over 100 crystals, our DFT code's and VASP's mean charges of an element differed by 0.01 e in the median, and by about 0.3 e at most, in perchlorates, where our DFT code's match a calculation with all the electrons."}, "notes": ["Sites are numbered by element in the order of the structure's list, and are given only where an element's atoms differ by 0.05 e or more.", "A Bader charge is not an oxidation state: in a salt it's usually smaller, and in an alloy it also counts how the atoms share the space.", "Our own script averages the atoms' charges, and gives any maximum of the density on a bond between two like atoms of a non-metal or metalloid to those atoms.", "Electrons between the atoms, as in an electride, count as an atom's unless the density has a maximum there.", "The values leave out spin–orbit coupling."], "values": {"mean_charges_e": {"Y": 1.79, "Ni": -0.41, "Au": -0.86, "Ge": -0.36}, "charges_of_unlike_sites_e": {"Ni1": -0.37, "Ni2": -0.38, "Ni3": -0.44, "Ge1": -0.19, "Ge2": -0.45}, "mean_basin_volumes_Å3": {"Y": 15.0, "Ni": 14.5, "Au": 21.1, "Ge": 17.8}}, "structure": {"cell": {"a": 4.065, "c": 9.823}, "sites": [["Y", "2g", 0, 0.5, 0.2461], ["Ni", "1a", 0, 0, 0], ["Ni", "1b", 0.5, 0.5, 0], ["Ni", "2g", 0, 0.5, 0.6438], ["Au", "1c", 0.5, 0.5, 0.5], ["Ge", "1d", 0, 0, 0.5], ["Ge", "2g", 0, 0.5, 0.8761]], "relaxed_in": "r²SCAN", "starting_structure": "a calculated one from the Alexandria database"}, "ground_state": {"method": "r²SCAN", "program": "our DFT code", "energy_above_hull_meV_per_atom": 79, "magnetic_order": "none"}, "run_times": {"this_property": ["Our DFT code, r²SCAN single point with Bader charges (10 atoms, 576 k-points): 1.8 min on 4 vCPUs (Intel Xeon)."]}}